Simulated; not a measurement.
{"formula": "KBeAmF6", "space_group": "P2_1/m", "property": "effective masses", "method": {"name": "r²SCAN without spin–orbit coupling or phonons, as the bare bands' conductivity masses, averaged over each edge's carriers at 300 K", "program": "The DFT code and BoltzTraP2 26.3.1"}, "notes": ["A carrier's mass is the harmonic mean over directions.", "The distance to the next band is the least at one k-point, among the states within 0.1 eV of the edge.", "The moments are held in their order, which a real crystal may have lost at 300 K. Another order, even of nearly the same energy, can halve or double a heavy mass.", "Values are capped at 50 mₑ. A heavier mass is only rough, and the interpolation's noise can make it far too light.", "In reality an actinide's 5f bands are much changed by spin–orbit coupling and by correlation, which are left out, so the figures for any edge that is made of them are only a rough guide.", "Coordinates of k are in the reciprocal axes of the conventional cell.", "The remaining notes are on the crystal's structure and ground state.", "Nearly all the compounds of Am from which the hull is built are copies of like elements' compounds, so a missing competing phase is likelier than usual.", "A partly filled 5f shell has several states in r²SCAN, and a calculation can end in one that is up to 0.1 eV per atom above the lowest, with another gap and another ranking of the magnetic orders. In our tests against measurement, r²SCAN bound trivalent americium too weakly, by about 0.8 eV for each Am atom, and tetravalent by 0.4. So it can make americium divalent where it really isn't.", "The ground state's moments on americium are the spins alone, without the orbital moments that spin–orbit coupling brings. In trivalent americium, the usual kind, the orbital moment cancels the spin, so americium may really have no moment.", "r²SCAN puts the filled 5f levels of americium too high and the empty ones too low, so the real gap may be much wider than r²SCAN's, as it was by 1.5 to 2 eV in our tests of three dioxides.", "With spin–orbit coupling a gap in r²SCAN is usually too narrow, so it needn't be nearer the real one than the gap without.", "r²SCAN can choose the wrong magnetic order, or give one to a crystal that really has none."], "caution": "Some of these results are doubtful; see the notes after them.", "values": {"electron_mass_mₑ": "over 50", "electron_masses_by_direction_mₑ": {"along b": "over 50", "along a": "over 50", "normal to the ab plane": "over 50"}, "electron_density_of_states_mass_mₑ": 34, "effective_density_of_conduction_states_at_300_K_per_cm3": 5e+21, "conduction_bottom_at": "zone-boundary point k = (0.5, 0.5, −0.5)", "distance_to_the_next_conduction_band_of_its_spin_eV": 2.63, "hole_mass_mₑ": "over 50", "hole_masses_by_direction_mₑ": {"along b": "over 50", "at 7° from a": "over 50", "at 7° from the normal to the ab plane": "over 50"}, "hole_density_of_states_mass_mₑ": "over 50", "valence_top_at": "zone-boundary point k = (0.5, 0, −0.5)", "distance_to_the_next_valence_band_of_its_spin_eV": 0.01}, "structure": {"cell": {"a": 6.339, "b": 6.056, "c": 7.141, "beta": 112.2}, "sites": [["K", "2e", 0.0679, 0.25, 0.2079], ["Be", "2e", 0.7634, 0.25, 0.5291], ["Am", "2e", 0.3858, 0.25, 0.8174], ["F", "2e", 0.5369, 0.25, 0.5608], ["F", "2e", 0.9696, 0.25, 0.7343], ["F", "4f", 0.2229, 0.5456, 0.5963], ["F", "4f", 0.3094, 0.5028, 0.0374]], "relaxed_in": "r²SCAN", "starting_structure": "a guess, made by putting other elements into another crystal's structure, with its cell estimated from like compounds, by learned potentials and a fit to DFT's volumes"}, "ground_state": {"method": "r²SCAN", "program": "dft", "energy_above_hull_meV_per_atom": 10, "magnetic_order": "antiferromagnetic"}, "notes_on_the_results": {"notes": ["Electrons, whose edge lies at the zone-boundary point k = (0.5, 0.5, −0.5): 170 mₑ along b, 830 along a and 43000 normal to the ab plane, with a harmonic mean of 430. Their density-of-states mass, with all bands and valleys, is 34.3 mₑ. At the edge's own wavevector, the next band of its spin lies 2.63 eV higher. Among the states within 0.1 eV of the edge, that vertical distance is no smaller.", "The valence band comes within 0.02 eV of its top at the zone-boundary point k = (0.5, 0.5, −0.5) too.", "Holes, whose edge lies at the zone-boundary point k = (0.5, 0, −0.5): 350 mₑ along b, 1300 at 7° from a and 3400 at 7° from the normal to the ab plane, with a harmonic mean of 750. Their band comes within 0.02 eV of that edge at the zone-boundary point k = (0.5, 0.5, −0.5), where the gap counts as direct. Their density-of-states mass, with all bands and valleys, is 58 mₑ. At the edge's own wavevector, the next band of its spin lies 0.03 eV lower. Among the states within 0.1 eV of the edge, that vertical distance falls to about 0.01 eV.", "HSE06 puts the conduction bottom at zone-boundary point k = (0.5, 0.5, 0), so the electrons' masses may differ from these.", "HSE06 puts the valence top at zone-boundary point k = (0.5, 0.5, 0), so the holes' masses may differ from these.", "The gap of these bands, 0.91 eV, is well under HSE06's, 3.83, so their edges may be other states than the real ones, or have other shapes."], "on_the_method": {"known_error": "We have no test on magnets or on bands as narrow as its electrons' and holes', whose masses depend strongly on the functional, and whose real carriers often hop as small polarons."}}, "run_times": {"this_property": ["r²SCAN single point with band energies, 5 runs (18 atoms, 150 k-points, spin-polarised): from 90 s (bands at 32 k-points) to 4.7 min (bands at 320 k-points) on 16 vCPUs (Intel Xeon), summing to 13 min.", "BoltzTraP2, band interpolation and Boltzmann transport (18 atoms, 10 bands, 66 irreducible k-points): 4 s on 4 vCPUs (AMD EPYC).", "Together these used 3.5 vCPU-hours."]}}